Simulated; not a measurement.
{"formula": "MgMoO4", "space_group": "P2/c", "property": "cell", "units": {"volume": "Å³ per atom", "a": "Å", "b": "Å", "c": "Å", "β": "degrees"}, "notes": ["A calculated cell leaves out zero-point and thermal expansion, unless its method names them.", "The starting structure is a calculated one from the Materials Cloud three-dimensional crystals database, as copied in the data set Massive Atomic Diversity, with 12 atoms in the primitive cell.", "This is the dense wolframite form. The usual form is in C2/m, and is calculated apart.", "The ground states with a U are in PBE+U (U = 4.38 eV on Mo).", "A method without structure_from relaxed the crystal itself. Its time sums all of its runs on this crystal, with any search of magnetic orders. A method with structure_from starts from that ground state, whose runs its time leaves out, and so does one with relaxed_again_from, which then relaxes the crystal by its own method. Runs on elements and free atoms, which many crystals share, are mostly left out too. Machines differ, so like runs' times can differ severalfold. K-points are counted before symmetry."], "calculated": {"the local density approximation": [{"method": "LDA", "program": "dft", "values": {"volume": 10.5, "a": 4.639, "b": 5.616, "c": 4.836, "β": 89.96}, "vCPU_hours": 0.072, "longest_run": "LDA single point (12 atoms, 72 k-points, spin-polarised): 19 s on 4 vCPUs (Intel Xeon)"}], "GGAs": [{"method": "BLYP", "program": "dft", "values": {"volume": 11.53, "a": 4.763, "b": 5.839, "c": 4.974, "β": 90.12}, "vCPU_hours": 0.094, "longest_run": "BLYP relaxation (12 atoms, 72 k-points, 8 steps): 22 s on 4 vCPUs (Intel Xeon)"}, {"method": "PBE", "program": "dft", "values": {"volume": 11.24, "a": 4.74, "b": 5.775, "c": 4.929, "β": 90.12}, "vCPU_hours": 0.097, "longest_run": "PBE relaxation (12 atoms, 72 k-points, 7 steps): 20 s on 4 vCPUs (Intel Xeon)"}, {"method": "PBEsol", "program": "dft", "values": {"volume": 10.86, "a": 4.696, "b": 5.689, "c": 4.88, "β": 90.09}, "vCPU_hours": 0.081, "longest_run": "PBEsol single point (12 atoms, 72 k-points, spin-polarised): 20 s on 4 vCPUs (Intel Xeon)"}, {"method": "revPBE", "program": "dft", "values": {"volume": 11.54, "a": 4.78, "b": 5.842, "c": 4.959, "β": 90.22}, "vCPU_hours": 0.092, "longest_run": "revPBE single point (12 atoms, 72 k-points, spin-polarised): 21 s on 4 vCPUs (Intel Xeon)"}, {"method": "RPBE", "program": "dft", "values": {"volume": 11.64, "a": 4.792, "b": 5.866, "c": 4.968, "β": 90.23}, "vCPU_hours": 0.089, "longest_run": "RPBE single point (12 atoms, 72 k-points, spin-polarised): 21 s on 4 vCPUs (Intel Xeon)"}], "GGAs with dispersion forces": [{"method": "PBE+D3", "program": "dft", "values": {"volume": 10.98, "a": 4.701, "b": 5.72, "c": 4.9, "β": 90.01}, "vCPU_hours": 0.097, "longest_run": "PBE+D3 relaxation (12 atoms, 72 k-points, 7 steps): 20 s on 4 vCPUs (Intel Xeon)"}, {"method": "revPBE+D3", "program": "dft", "values": {"volume": 10.99, "a": 4.701, "b": 5.724, "c": 4.902, "β": 90}, "vCPU_hours": 0.1, "longest_run": "revPBE+D3 relaxation (12 atoms, 72 k-points, 7 steps): 21 s on 4 vCPUs (Intel Xeon)"}], "meta-GGAs": [{"method": "r²SCAN", "program": "dft", "values": {"volume": 10.88, "a": 4.691, "b": 5.701, "c": 4.884, "β": 89.98}, "vCPU_hours": 0.098, "longest_run": "r²SCAN single point (12 atoms, 300 k-points): 15 s on 4 vCPUs (AMD EPYC)"}, {"method": "r²SCAN+D3", "program": "dft", "values": {"volume": 10.77, "a": 4.674, "b": 5.676, "c": 4.872, "β": 89.92}, "vCPU_hours": 0.089, "longest_run": "r²SCAN+D3 relaxation (12 atoms, 72 k-points, 7 steps): 21 s on 4 vCPUs (Intel Xeon)"}, {"method": "r²SCAN+D4", "program": "dft", "values": {"volume": 10.79, "a": 4.676, "b": 5.679, "c": 4.873, "β": 89.94}, "vCPU_hours": 0.11, "longest_run": "r²SCAN+D4 relaxation (12 atoms, 72 k-points, 7 steps): 24 s on 4 vCPUs (Intel Xeon)"}, {"method": "r²SCAN+rVV10", "program": "dft", "values": {"volume": 10.78, "a": 4.675, "b": 5.676, "c": 4.873, "β": 89.93}, "vCPU_hours": 0.11, "longest_run": "r²SCAN+rVV10 single point (12 atoms, 72 k-points, spin-polarised): 18 s on 4 vCPUs (Intel Xeon)"}], "functionals with a Hubbard U": [{"method": "PBE+U", "program": "dft", "values": {"volume": 11.24, "a": 4.741, "b": 5.765, "c": 4.935, "β": 90.22}, "vCPU_hours": 0.12, "longest_run": "PBE+U relaxation (12 atoms, 72 k-points, 8 steps): 25 s on 4 vCPUs (Intel Xeon)"}], "hybrid functionals": [{"method": "B3LYP", "program": "dft", "values": {"volume": 11.12, "a": 4.714, "b": 5.76, "c": 4.913, "β": 90.13}, "vCPU_hours": 0.36, "longest_run": "B3LYP single point with band energies (12 atoms, 64 k-points, bands at 3 k-points): 30 s on 16 vCPUs (Intel Xeon)"}, {"method": "HSE06", "program": "dft", "values": {"volume": 10.85, "a": 4.691, "b": 5.7, "c": 4.871, "β": 90.15}, "vCPU_hours": 0.31, "longest_run": "HSE06 relaxation (12 atoms, 48 k-points, 6 steps): 34 s on 16 vCPUs (Intel Xeon)"}, {"method": "HSE06+D3", "program": "dft", "values": {"volume": 10.58, "a": 4.65, "b": 5.638, "c": 4.843, "β": 90.03}, "vCPU_hours": 0.32, "longest_run": "HSE06+D3 relaxation (12 atoms, 48 k-points, 6 steps): 24 s on 16 vCPUs (AMD EPYC)"}, {"method": "HSEsol", "program": "dft", "values": {"volume": 10.6, "a": 4.661, "b": 5.64, "c": 4.839, "β": 90.13}, "vCPU_hours": 0.51, "longest_run": "HSEsol relaxation (12 atoms, 48 k-points, 5 steps): 71 s on 16 vCPUs (AMD EPYC)"}, {"method": "PBE0", "program": "dft", "values": {"volume": 10.85, "a": 4.69, "b": 5.699, "c": 4.871, "β": 90.14}, "vCPU_hours": 0.34, "longest_run": "PBE0 relaxation (12 atoms, 48 k-points, 6 steps): 38 s on 16 vCPUs (Intel Xeon)"}, {"method": "r²SCAN0", "program": "dft", "values": {"volume": 10.65, "a": 4.662, "b": 5.656, "c": 4.849, "β": 90.01}, "vCPU_hours": 0.45, "longest_run": "r²SCAN0 relaxation (12 atoms, 48 k-points, 6 steps): 67 s on 16 vCPUs (Intel Xeon)"}, {"method": "r²SCANh", "program": "dft", "values": {"volume": 10.79, "a": 4.679, "b": 5.682, "c": 4.869, "β": 89.98}, "vCPU_hours": 0.28, "longest_run": "r²SCANh relaxation (12 atoms, 48 k-points, 6 steps): 30 s on 16 vCPUs (Intel Xeon)"}]}}